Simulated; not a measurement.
{"formula": "CuAg2Zn3", "space_group": "C2/m", "property": "optical response and colour of a metal", "method": {"name": "r²SCAN", "program": "dft", "known_error": "In our tests on 21 metals, its reflectance near 633 nm missed the measured one by 4 percentage points in the median, but by 19 to 28 in copper, TiN and AuAl₂, and in an earlier test by 38 in VN."}, "notes": ["The spectrum is that of independent particles, without local fields or spin–orbit coupling. The free electrons' damping isn't calculated, but taken as 0.1 eV. The transitions between bands are smeared by 0.1 eV, and their lifetimes, which would smooth peaks and dips, are left out.", "A reflectance is a flat surface's at normal incidence, and the colour is that of its mirror reflection in daylight. They and ε are means over polarisations. The film is free-standing and has that mean ε, and the sunlight is AM1.5G. The sphere is far smaller than the wavelength, and a value for a range is a mean over photon energy.", "r²SCAN puts the filled d bands of Ag too high, so any transitions from them begin too low, in a true metal by some tenths of an eV.", "The lowest plasmon is taken as the first energy at which ε₁ rises through zero with an ε₂ under 2, or under 5 if that zero is sharp. The strongest peak of energy loss can lie far higher. Over 8 eV ε₁ often grazes zero, so the plasmon can be many eV wide, and another zero could have counted. Its energy hasn't been tested against measurement."], "values": {"unscreened_plasma_energy_of_free_electrons_eV": 8.51, "least_unscreened_plasma_energy_over_polarisations_eV": 8.25, "polarisation_of_plasmon_and_onset": "none, as they are those of the mean ε", "lowest_plasmon_eV": 9.78, "interband_onset_eV": null, "reflectance_percent": {"450 nm": 67, "550 nm": 71, "633 nm": 76, "650 nm": 76}, "permittivity_at_633_nm": {"ε1": -17, "ε2": 15}, "interband_ε2": {"0.5 eV": 46, "0.75 eV": 20, "1 eV": 10, "1.25 eV": 9.7, "1.5 eV": 11, "2 eV": 13, "3 eV": 10, "5 eV": 3.2}, "plasmonic_quality_−ε1/ε2_at_633_nm": 1.2, "colour_CIELAB": {"L*": 88, "a*": 2, "b*": 4, "C*": 5}, "sunlight_absorbed_by_an_opaque_piece_percent": 20, "daylight_through_a_10_nm_film_percent": 27, "width_of_hyperbolic_range_eV": 0.0, "absorption_of_a_small_sphere_in_water_um2_per_um3": {"400 to 700 nm": 16, "700 to 1350 nm": 2.3}, "mean_interband_ε2_from_800_to_2500_nm": 16}, "structure": {"cell": {"a": 4.812, "b": 8.414, "c": 8.882, "beta": 100.99}, "sites": [["Cu", "4g", 0, 0.3327, 0], ["Ag", "2a", 0, 0, 0], ["Ag", "2d", 0, 0.5, 0.5], ["Ag", "4h", 0, 0.1658, 0.5], ["Zn", "4i", 0.2692, 0, 0.7619], ["Zn", "8j", 0.2451, 0.3255, 0.7616]], "relaxed_in": "r²SCAN", "starting_structure": "a calculated one from the Alexandria database"}, "ground_state": {"method": "r²SCAN", "program": "dft", "energy_above_hull_meV_per_atom": 70, "magnetic_order": "none"}, "notes_on_the_results": {"notes": ["The free electrons' plasma energy is 8.51 eV (8.9 at 3° from c, 8.3 along b and 8.2 nearly perpendicular to the bc plane). With the transitions between bands, the lowest plasmon lies at 9.78 eV, where the mean ε₁ rises through zero and ε₂, with the free electrons' part, is 1.6.", "Up to 8 eV, the mean ε₂ of the transitions between bands has a local peak of 15 at 1.8 eV. It is already over 1 at 0.3 eV, the lowest energy that is looked at, so no onset is given. A clear window, in which it stays under 1 just above the plasmon, is looked for only where the plasmon lies under 5 eV.", "At 633 nm, depending on the polarisation, the reflectance runs from 74 to 79%, a contrast of 5 points.", "The absorption of a small sphere of it in water has no strong, clear peak between 0.5 and 5 eV, but rises to 161 μm² per μm³ by 5 eV. The sphere's plasmon needs ε₁ near −3.5 and a small ε₂."]}, "run_times": {"this_property": ["r²SCAN single point with independent-particle optics (12 atoms, 405 k-points, 150 bands, k·p interpolation between the k-points): 2.3 min on 16 vCPUs (Intel Xeon)."]}}